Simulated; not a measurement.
{"formula": "TlMnCl3", "space_group": "Pnma", "property": "dielectric response", "method": {"name": "r²SCAN+U+rVV10 (U = 1.7 eV on Mn) finite displacements for the vibrations and the Born charges, by forces and Berry phases, and HSE06 perturbation theory for the electronic permittivity, at 0 K, in its magnetic order", "program": "dft", "known_error": "In our tests of this method on magnetic insulators in which HSE06 gave a value, most of them with a U, the electronic permittivity was typically 5% from the measured one (12 crystals, whose mean errors reached 10%), and the static one typically 7% (15, many measured at room temperature, whose mean errors reached 21%)."}, "notes": ["The indices and the reflectance, at normal incidence, hold well below the gap and above the vibrations, and the polarisability is by Clausius and Mossotti's relation. A single permittivity is a mean over directions, and the single index and the reflectance follow from the mean electronic permittivity. The principal indices are listed lowest first, and the birefringence is their spread.", "Tensors have x along a and y in the plane of a and b, and a Born tensor is that of the atom at its site's listed position, with a row for each direction of the field. An element's sites are numbered in the structure's order.", "The listed frequencies are harmonic, at Γ and transverse, with each degenerate set given once. Stability away from Γ wasn't calculated.", "The values leave out spin–orbit coupling.", "The remaining notes are on the crystal's structure and ground state.", "In our tests on five chlorides and bromides, the gap in r²SCAN with a U was up to 1.5 eV too narrow.", "With spin–orbit coupling a gap in r²SCAN+U+rVV10 is usually too narrow, so it needn't be nearer the real one than the gap without.", "r²SCAN+U+rVV10 can choose the wrong magnetic order, or give one to a crystal that really has none."], "caution": "Some of these results are doubtful; see the notes after them.", "structure": {"cell": {"a": 8.848, "b": 3.807, "c": 14.618}, "sites": [["Tl", "4c", 0.0643, 0.25, 0.1752], ["Mn", "4c", 0.3367, 0.25, 0.9439], ["Cl", "4c", 0.2196, 0.25, 0.7925], ["Cl", "4c", 0.3264, 0.25, 0.5022], ["Cl", "4c", 0.4758, 0.25, 0.1002]], "relaxed_in": "r²SCAN+U+rVV10 (U = 1.7 eV on Mn)", "starting_structure": "a calculated one from the Materials Project"}, "values": {"static_permittivity": 12.1, "electronic_permittivity": 3.82, "ionic_permittivity": 8.32, "refractive_index": 1.95, "principal_refractive_indices": [1.943, 1.953, 1.966], "birefringence": 0.023, "reflectance_below_the_gap": 0.104, "electronic_polarisability_Å3_per_formula_unit": 14.2, "static_permittivity_tensor": [[13.7, 0, 0], [0, 12.0, 0], [0, 0, 10.8]], "electronic_permittivity_tensor": [[3.81, 0, 0], [0, 3.87, 0], [0, 0, 3.78]], "born_charges_e": [{"site": "Tl", "mean": 1.96, "tensor": [[2.15, 0, 0.17], [0, 1.73, 0], [0.21, 0, 2.01]]}, {"site": "Mn", "mean": 2.37, "tensor": [[2.23, 0, 0.25], [0, 2.63, 0], [0.17, 0, 2.25]]}, {"site": "Cl1", "mean": -1.58, "tensor": [[-1.83, 0, 0.24], [0, -1.39, 0], [0.16, 0, -1.52]]}, {"site": "Cl2", "mean": -1.45, "tensor": [[-1.26, 0, -0.27], [0, -1.69, 0], [-0.23, 0, -1.39]]}, {"site": "Cl3", "mean": -1.3, "tensor": [[-1.29, 0, -0.23], [0, -1.27, 0], [-0.12, 0, -1.34]]}], "infrared_active_frequencies_cm-1": [36, 43, 46, 51, 61, 66, 69, 108, 110, 114, 132, 143, 157, 166, 177, 184, 205, 214, 225, 234, 238, 271], "permittivity_that_each_adds": [0.06, 0.13, 0.6, 1.39, 0.28, 1.05, 0.09, 0.84, 1.21, 0.4, 0.08, 0.37, 0.01, 0.06, 0.82, 0.02, 0.4, 0.03, 0.29, 0.01, 0.17, 0.0], "other_optical_frequencies_cm-1": [27, 28, 34, 36, 40, 45, 45, 59, 78, 79, 80, 80, 106, 109, 115, 118, 118, 118, 119, 132, 133, 138, 139, 159, 176, 179, 189, 192, 192, 216, 220, 228, 230, 256, 265], "highest_polar_longitudinal_frequency_cm-1": 278}, "measured": ["Measured on TlMnCl3 (G0, cubic perovskite, Pm-3m): refractive index 1.9527 (at 546.1 nm, 337 K).", "Measured on TlMnCl3 (G0, cubic perovskite, Pm-3m): refractive index 1.9459 (at 577 nm, 337 K)."], "ground_state": {"method": "r²SCAN+U+rVV10", "program": "dft", "energy_above_hull_meV_per_atom": 0, "magnetic_order": "antiferromagnetic", "kind_of_order_is_decided_in_this_method": false}, "notes_on_the_results": {"notes": ["Those differ slightly, which adds to the error of any difference between the runs, and can by itself fail a check.", "Perturbation theory here doesn't take r²SCAN with spin, so the electronic permittivity is HSE06's, on the same structure. The field's k-mesh was a little too coarse. So HSE06's response is corrected by half of the change that PBEsol+U shows from that mesh to a converged one, since HSE06's electronic permittivity changed by about that share in our tests. Uncorrected, the mean electronic permittivity is 3.77.", "Of the 8.32 that the ions add to the mean permittivity, 1.39 comes from the vibration at 51 cm⁻¹ (kinetic energy 43% Tl, 41% Cl and 16% Mn), 1.21 from that at 110 cm⁻¹ (86% Cl and 10% Mn) and 1.05 from that at 66 cm⁻¹ (63% Tl and 29% Cl). The lowest vibration that adds 0.1 or more is at 43 cm⁻¹ (94% Tl), and adds 0.13. The polar vibrations' mean frequency, weighted by what each adds and taken over inverse squares, is 74 cm⁻¹.", "The lowest optical vibration's kinetic energy is 94% Tl, and the highest one's 53% Mn and 47% Cl.", "The structure's symmetry forbids piezoelectricity.", "For comparison, the crystal was relaxed again and calculated wholly in PBEsol, with a U of 3.9 eV on Mn, without dispersion forces. Its volume there is 0.1% smaller. Its gap on the k-mesh is then 2.85 eV. That gives a mean electronic permittivity of 4.22 and a static one of 14.7, with the lowest vibration at 24 cm⁻¹. That relaxation, and any run in PBEsol with phonons or Berry phases, count in this record's times, but not in its values.", "The remaining notes are on the crystal's structure and ground state.", "The magnetic order is undecided, since the lowest states are too close to rank with confidence.", "The gap depends on the order: in r²SCAN+U+rVV10 and on the same k-points, another state, with a net moment of 5.0 μB per formula unit, has a gap that is 0.15 eV narrower."]}, "run_times": {"this_property": ["r²SCAN+U+rVV10 finite-difference Γ-point phonons with their ground state (20 atoms, 20 k-points, spin-polarised): 4.8 min on 16 vCPUs (AMD EPYC).", "r²SCAN+U+rVV10 single point with Berry-phase polarisation, 21 runs (20 atoms, 36 k-points, spin-polarised): 13 to 26 s each on 16 vCPUs (AMD EPYC), summing to 6.5 min.", "HSE06 single point (20 atoms, 6 k-points, spin-polarised): 23 s on 16 vCPUs (AMD EPYC).", "HSE06 DFPT permittivity and Born charges with their ground state (20 atoms, 6 k-points, spin-polarised): 17 min on 32 vCPUs (AMD EPYC).", "PBEsol+U single point (20 atoms, 20 k-points, spin-polarised): 17 s on 4 vCPUs (AMD EPYC).", "PBEsol+U single point (20 atoms, 84 k-points, spin-polarised): 15 s on 16 vCPUs (AMD EPYC).", "PBEsol+U single point with band energies, 8 runs (20 atoms, 84 k-points, spin-polarised): from 18 s (bands at 27 k-points) to 37 s (bands at 120 k-points) on 16 vCPUs (AMD EPYC), summing to 3.5 min.", "PBEsol+U DFPT permittivity and Born charges with their ground state (20 atoms, 6 k-points, spin-polarised): 69 s on 16 vCPUs (AMD EPYC).", "PBEsol+U DFPT permittivity and Born charges with their ground state (20 atoms, 20 k-points, further k-points of its own for the field's response, spin-polarised): 60 s on 16 vCPUs (AMD EPYC).", "PBEsol+U relaxation, 2 runs (20 atoms, spin-polarised): 10 s (84 k-points, 2 steps) and 13 s (20 k-points, 6 steps) on 16 vCPUs (AMD EPYC).", "PBEsol+U DFPT Γ-point phonons, permittivity and Born charges with their ground state (20 atoms, 20 k-points, further k-points of its own for the field's response, spin-polarised): 2.0 min on 16 vCPUs (AMD EPYC).", "PBEsol+U DFPT Γ-point phonons with their ground state (20 atoms, 84 k-points, spin-polarised): 3.4 min on 16 vCPUs (AMD EPYC).", "Together these used 15 vCPU-hours."]}}